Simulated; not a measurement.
{"formula": "Mg3TeO6", "space_group": "R3", "property": "point defect", "of": {"defect": "Li on Mg's site", "site": ["Mg", "3a", 0, 0, 0.4938]}, "method": {"name": "r²SCAN supercell at one k-point, searched from several starting structures in PBEsol, relaxed in VASP, given its energies by single points in our DFT code, corrected for its size, and set against HSE06's band edges", "program": "VASP 6.6.1 for the supercells' structures, with our DFT code for their energies, our DFT code for the band edges and the permittivity, and pydefect 0.10.1 for the correction", "known_error": "Twenty-four acceptors' levels were 0.26 eV from measured ones on average, and mostly too deep, and localised holes were up to 0.8 eV too deep; formation energies were 0.5 eV off for Schottky and Frenkel pairs, nearly all in halides, and a like calculation of neutral oxygen vacancies was 0.8 eV off. All those tests but the oxygen vacancies' had VASP's energies for the supercells, and not our DFT code's. The cells weren't relaxed again in our DFT code, which would usually change the energies only slightly. A capture's relaxation and emission peak are more sensitive to that."}, "notes": ["Charges from +1 to −1 were calculated, in a supercell of 80 atoms whose images lie 10.3 Å apart. There, at one mean-value k-point, away from Γ, VASP relaxed twelve defect structures with PBEsol, and then, with r²SCAN, the best at each charge that the defect held. A relaxation stops, often at its first step in the second functional, once it is predicted to gain under 4 meV more in the first or 8 meV in the second, and that gain is counted. One that runs out of steps may have up to 50 meV left. The size correction (after Kumagai and Oba) uses a static permittivity of 8.3 to 10.4 by axis. Of three sites it is on the one that is lowest at a charge of −1, by 0.11 and 0.12 eV in PBEsol. Its other charges were started only there, and on another site its levels may differ.", "The remaining notes are on the crystal's structure and ground state.", "The gap in r²SCAN is typically 20 to 30% too narrow, by our tests."], "caution": "Some of these results are doubtful; see the notes after them.", "values": {"host_band_gap_eV": 5.04, "stable_charges": [0, -1], "further_charges_may_be_stable": true, "transition_levels": [{"charges": "0/-1", "above_valence_band_eV": 1.79, "below_conduction_band_eV": 3.24, "kind": "hole localised at the defect"}], "formation_energy_with_fermi_level_at_valence_band_top_eV": {"0": 1.52, "-1": 3.32}, "formation_energy_with_fermi_level_in_mid_gap_eV": 0.8, "growth_for_these_energies": {"favours_the_defect": "most", "chemical_potentials_from_elements_at_0_K_eV": {"Li": -3.11, "Mg": -5.16}, "in_equilibrium_with": ["O₂ gas at 1000 K and 1 bar", "solid Mg₂Te₃O₈ from the Materials Project", "solid Li₄MgTeO₆ from OQMD"]}, "unpaired_electrons": {"0": 1, "-1": 0}, "capture_of_a_carrier": {"charge_before": 0, "captures": "electron", "zero_phonon_line_eV": 3.24, "relaxation_energy_eV": 1.28, "mean_phonon_energy_meV": 63, "huang_rhys_factor": 20.3, "classical_barrier_to_nonradiative_capture_eV": 0.76, "emission_peak_if_radiative_eV": 1.96, "emission_width_at_300_K_eV": 0.73}}, "structure": {"cell": {"a": 5.146, "c": 13.839}, "sites": [["Mg", "3a", 0, 0, 0], ["Mg", "3a", 0, 0, 0.2104], ["Mg", "3a", 0, 0, 0.4938], ["Te", "3a", 0, 0, 0.6991], ["O", "9b", 0.0352, 0.6983, 0.7698], ["O", "9b", 0.0451, 0.372, 0.2761]], "relaxed_in": "r²SCAN", "starting_structure": "a calculated one from the Open Quantum Materials Database"}, "ground_state": {"method": "r²SCAN", "program": "our DFT code", "energy_above_hull_meV_per_atom": 10, "magnetic_order": "none"}, "notes_on_the_results": {"notes": ["Aligned by the mean electrostatic potential, HSE06's valence-band top lies 0.87 eV below r²SCAN's, and its conduction-band bottom 0.28 eV above r²SCAN's, whose gap is 3.89 eV with the supercell's settings. These values leave out spin–orbit coupling, which hardly changes the ground state's gap. Unless it is said below, a deep level stays put while those edges move, so its depth changes by that edge's shift.", "The formation energies and levels are from single points in our DFT code with r²SCAN, at the same k-point, on the structures that VASP relaxed: the perfect cell's and the defect's at charges of +1, 0 and −1, and also as the trapped hole distorts it. The elements' energies are our DFT code's too, as the chemical potentials are. The structures, the spins, the orbitals that decide which states count and the relaxation that follows a capture are VASP's. So are r²SCAN's own gap and band edges above, and the energy by which the perfect crystal traps a carrier, which therefore compares only roughly with the energies here.", "At the level (0/−1) the hole is localised on a single O (one with 1 Li, 2 Mg and 1 Te neighbours). Its energy is taken from the orbital that it empties, in the distorted cell with that orbital filled, since r²SCAN would spread it out, and moves with the valence-band top from r²SCAN to HSE06. It isn't known whether the defect can turn positive, since no starting structure put a second hole into the first one's distortion.", "At a charge of −1, it has 6 O at 2.04 to 2.33 Å, where Mg had 6 O at 2.05 to 2.19 Å. At a charge of 0 the defect has the localised hole. 79% of its orbital is on one O. The O's bond to Te, of 1.91 Å, lengthens by 0.13 Å, its 2 bonds to Mg, of 1.99 Å, lengthen by between 0.06 and 0.11 Å, and its bond to Li, of 2.31 Å, lengthens by 0.26 Å.", "At a charge of 0 the defect can capture an electron from the conduction-band bottom, which frees 3.24 eV. The atoms then move, by 1.8 amu^½ Å in mass-weighted distance, and give 1.28 eV to phonons, so the emission peaks at 1.96 eV. Of that relaxation, 0.37 eV is the correction for the cell's size, mostly for the ions' polarisation beyond it. The motion and its forces are only those within the cell. By the forces that set off that motion, the phonons' mean energy is 63 meV, and so the Huang–Rhys factor is 20. That makes the band 0.67 eV wide at half its height in the cold, and 0.73 eV at 300 K. The two states' parabolas cross 0.76 eV up, which is the classical barrier to capture without light. Any error in HSE06's gap passes into these energies. Stiff modes rule the phonons' mean energy, so the Huang–Rhys factor is a lower bound. The electron is taken from its band's edge, though by this method it first traps itself in this crystal, by 0.63 eV, which would lower the zero-phonon line by as much. In our tests in GaN, this method's emission peaks were 0.15 to 0.9 eV too low.", "By this method a hole also traps itself in the perfect crystal, by 0.99 eV, so no more than the rest of its depth binds it to the defect.", "With the Fermi level at the valence-band top, the formation energy is 2.61 eV at a charge of +1. By these runs that charge is never stable, and in a larger cell the defect may not keep it.", "O₂ is taken as no richer than at 1000 K and 1 bar, and all else is at 0 K. With the Fermi level less than 1.72 eV below the conduction-band bottom its energy is below zero, so it would form until it had pushed the Fermi level back.", "Only the nearest neighbours are listed, so longer bonds may be left out. HSE06 often makes so wide a gap too narrow, by a few tenths of an eV or, in the widest, by over 2 eV, so levels may lie further from one edge or both than is given, and one just inside the true gap may be missed. The edges' error also passes into the formation energies of charged states, and of those with a shallow or localised carrier.", "The remaining notes are on the crystal's structure and ground state.", "The crystal lies 10 meV per atom above another structure of this formula, one from the Materials Project in space group R-3."]}, "run_times": {"this_property": ["Our DFT code, r²SCAN single point (10 atoms, 98 k-points): 8 s on 4 vCPUs (Intel Xeon).", "Our DFT code, HSE06 single point with band energies (10 atoms, 4×4×4 k-mesh, bands at 2 k-points): 26 s on 16 vCPUs (Intel Xeon).", "Our DFT code, r²SCAN single point with band energies (10 atoms, 6×6×6 k-mesh, bands at 4 k-points): 10 s on 4 vCPUs (Intel Xeon).", "Our DFT code, r²SCAN DFPT Γ-point phonons, permittivity and Born charges with their ground state (10 atoms, 98 k-points, further k-points of its own for the field's response): 26 s on 16 vCPUs (Intel Xeon).", "pydefect, finite-size charge corrections, 18 runs: 2 to 4 s each on 4 vCPUs (AMD EPYC), summing to 45 s.", "Our DFT code, r²SCAN single point, 5 runs (80 atoms, 1 k-point): from 19 s (charged cell) to 42 s (spin-polarised) on 4 vCPUs (Intel Xeon), summing to 2.0 min.", "Our DFT code, r²SCAN single point with band energies (10 atoms, 6×6×6 k-mesh, bands at 18 k-points): 10 s on 4 vCPUs (Intel Xeon).", "Its runs, timed or not, include those on the perfect crystal, and any on an element, but not those behind its hull of competing phases."]}}